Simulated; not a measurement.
{"material": "A free film of α (corundum, R-3c) Al2O3 with (0001) faces, 8 layers of cations thick, at its crystal's own lattice, bare", "series": ["A free film of a compound in the phase α (corundum, R-3c) with (0001) faces, 8 layers of cations thick, at its crystal's own lattice, bare. What changes is the compound.", "A free film of α (corundum, R-3c) Al2O3 with (0001) faces, at its crystal's own lattice, bare. What changes is the thickness.", "A free film of α (corundum, R-3c) Al2O3 with (0001) faces, 8 layers of cations thick, bare. What changes is the strain.", "A free film of α (corundum, R-3c) Al2O3 with (0001) faces, 8 layers of cations thick, at its crystal's own lattice, with both faces ended alike. What changes is the ending.", "A free film of Al2O3, about 1.5 nm thick, at its crystal's own lattice, bare. What changes is the phase and its face."], "method": "Plane-wave PAW DFT in VASP 6.6.1, with static nuclei and a 600 eV cutoff, on a neutral periodic film of Al16O24 with 14 Å of vacuum and a dipole correction. It was cut from the crystal's r²SCAN+rVV10 structure (indexed on a cell of 4.750, 4.750 and 12.963 Å at 90.0°, 90.0° and 120.0°), with a face of 4.750 × 4.750 Å at 60.0°. Energies are on a 3×3 k-mesh. Levels are on a 4×4 one with Γ, which can miss a band's edge, and so are HSE06's energies, as differences from r²SCAN+rVV10's. One-shot HSE06 is HSE06's energy and levels on r²SCAN+rVV10's orbitals, without self-consistency. There is no vibrational energy, substrate or electrode. The learned potential PET-MAD, with an electrostatic term of ours, relaxed 570 arrangements of a face on 3 cuts of the crystal, with the inside held, and then 20 whole films. With its steps, r²SCAN+rVV10 relaxed 1 structure. No larger cell was searched, and no other phase unless the film fell into it. Every atom was free, with no symmetry. The other functionals' values are single points on that structure and on its crystal's. By our own marks, a film keeps its phase if at most a twentieth of its middle layers' bonds break, as few are new, and as vectors they lie within 0.35 Å of the crystal's on average. A bond that moves by over 1.2 Å counts as broken.", "known_errors": ["r²SCAN+rVV10's bare surface energies, as means over Wulff shapes, against 17 measured on oxides, nearly all by calorimetry on powders: 28% off on average (our mark is 25%), and 7 are too large in size; the changes between them are 79% off (mark 50%), and 37 of 49 go the right way. This missed our marks. The measurements disagree too: monoclinic ZrO2 has 3.45 J/m² by its heat of solution (Radha et al., 2009), and 1.93 by that of adsorbing water (Drazin and Castro, 2015).", "r²SCAN+rVV10's shifts of the outer atoms, against 18 from diffraction on TiO2, Al2O3, MgO and ZnO: 64% off on average (our mark is 40%), and 12 are too large in size; 16 of 18 have the right sign. This missed our marks.", "The crystals' ionisation energies in HSE06, one-shot or self-consistent, against 9 from photoemission on oxides and GaN: 7% off on average (our mark is 10%), and 3 are too large in size; the changes between them are 71% off (mark 50%), and 24 of 27 go the right way. This missed our marks.", "A search with twice the effort, from another seed, found a lower form, by over 0.02 J/m², in 0 of 40 bare films that keep their phase. The largest gain was 0.00 J/m², or 0% of their mean surface energy.", "The records give the forms so found, but a film with no such start may have missed as much.", "In PBEsol, Quantum ESPRESSO's energies for each area differ from VASP's by 1.1% on average, in 82 of our bare films.", "On average over the 27 of our bare Al2O3 films that had both, one-shot HSE06 differs from self-consistent HSE06 by 0.2% in the energy for each area, +0.06 eV (+0.8%) in the ionisation energy and -0.01 eV (-0.2%) in the gap."], "thickness_at_the_crystal's_density_nm": 1.73, "r²SCAN+rVV10_phase": "Of the 72 bonds that its middle has as cut, it has broken 0, and it has made 0 new. As vectors they lie 0.03 Å from the crystal's. The coordination there is 5.8. So it keeps its phase.", "energies": {"about": "The film's energy over that of its crystal, for the area of its two faces, so it's their mean.", "surface_energy_J_per_m2": {"r²SCAN+rVV10": 2.151, "r²SCAN": 1.918, "PBEsol": 1.853, "LDA": 2.026, "one-shot HSE06": 1.744, "spread_as_percent_of_the_main_value": 19}, "the_compound's_usual_phase": "α (corundum, R-3c)", "the_film's_energy_over_that_phase's_crystal_meV_per_cation": {"r²SCAN+rVV10": 327.8, "r²SCAN": 292.4, "PBEsol": 282.4, "LDA": 308.8, "one-shot HSE06": 265.9}}, "r²SCAN+rVV10_stress": {"about": "The film's stress beyond its crystal's, as the mean of its two faces. It's positive where a face would shrink, and x is along the cell's first axis.", "surface_stress_N_per_m": {"xx": -4.44, "yy": -4.43, "xy": 0.0}}, "levels_eV": {"the_top's_vacuum_over_the_bottom's": {"r²SCAN+rVV10": 0.0, "r²SCAN": 0.0, "PBEsol": 0.0, "LDA": 0.0}, "about_the_edges": "Against the vacuum beside each face. The film's own edges are its last filled and first empty levels, wherever in the film they lie. The crystal's edges are those of the bulk, placed by the mean potential at the middle layers' cations, so they leave out surface states and confinement.", "the_film's_own_edges": {"r²SCAN+rVV10": {"top": {"ionisation_energy": 6.66, "electron_affinity": 1.24}, "bottom": {"ionisation_energy": 6.66, "electron_affinity": 1.24}, "gap": 5.42}, "one-shot HSE06": {"top": {"ionisation_energy": 7.49, "electron_affinity": 1.19}, "bottom": {"ionisation_energy": 7.49, "electron_affinity": 1.19}, "gap": 6.3}}, "the_crystal's_edges": {"r²SCAN+rVV10": {"top": {"ionisation_energy": 6.77, "electron_affinity": -0.42}, "bottom": {"ionisation_energy": 6.78, "electron_affinity": -0.41}, "gap": 7.19}, "one-shot HSE06": {"top": {"ionisation_energy": 7.58, "electron_affinity": -0.55}, "bottom": {"ionisation_energy": 7.59, "electron_affinity": -0.55}, "gap": 8.14}}}, "r²SCAN+rVV10_structure": {"about": "Coordinations are Hoppe's effective ones, with their weighted bond lengths. An anion's charge is Bader's, with its hydrogens'. A face's anions are those down to 1.2 Å under its outer layer of cations. As cut, each layer has cations at more than one height, and the spacings are between the layers' mean heights, not between single planes.", "space_group_within_0.05_A": "P-3", "its_cut_leaves_two_like_faces": true, "the_crystal": {"coordination": 5.8, "bond_A": 1.899, "bader_charge_e": 2.52, "anions": ["6 O on 4 cations at 1.91 Å, -1.68 e"]}, "layers_of_cations_from_the_top": {"coordination": [4.3, 5.9, 5.8, 5.8, 5.8, 5.8, 5.9, 4.3], "bond_A": [1.798, 1.901, 1.903, 1.898, 1.898, 1.903, 1.901, 1.798], "bader_charge_e": [2.48, 2.52, 2.52, 2.52, 2.52, 2.52, 2.52, 2.48]}, "spacings_between_them_A": [2.23, 2.175, 2.152, 2.175, 2.23], "their_changes_from_the_crystal's_percent": [-20.5, 3.2, 0.7, -0.4, 0.7, 3.2, -20.5], "each_face's_anions_and_any_foreign_ones_inside": {"top": ["3 O on 3 cations at 1.79 Å, -1.65 e"], "bottom": ["3 O on 3 cations at 1.79 Å, -1.65 e"]}, "cell_A": [[4.75, 0.0, 0.0], [2.375, 4.113, 0.0], [0.0, 0.0, 29.4]], "fractional_positions": {"Al": "0.0019 0.9977 0.7622; 0.3352 0.3310 0.7275; 0.6685 0.6643 0.7185; 0.0019 0.9976 0.6543; 0.3352 0.3310 0.6392; 0.6685 0.6643 0.5819; 0.0019 0.9976 0.5651; 0.3352 0.3309 0.5081; 0.6685 0.6643 0.4919; 0.0019 0.9976 0.4349; 0.3352 0.3309 0.4181; 0.6685 0.6642 0.3608; 0.0018 0.9976 0.3457; 0.3351 0.3309 0.2815; 0.6685 0.6642 0.2725; 0.0018 0.9975 0.2378", "O": "0.9921 0.3564 0.7573; 0.6529 0.9879 0.7573; 0.3606 0.6487 0.7573; 0.3347 0.0201 0.6843; 0.6466 0.3304 0.6843; 0.0244 0.6423 0.6843; 0.3078 0.6904 0.6102; 0.6946 0.9989 0.6102; 0.0032 0.3035 0.6102; 0.9747 0.6643 0.5367; 0.3624 0.9704 0.5367; 0.6685 0.3581 0.5367; 0.6413 0.0248 0.4633; 0.3352 0.6371 0.4633; 0.0290 0.3309 0.4633; 0.0005 0.6917 0.3898; 0.3091 0.9962 0.3898; 0.6959 0.3048 0.3898; 0.9793 0.3528 0.3157; 0.6691 0.9750 0.3157; 0.3571 0.6648 0.3157; 0.6431 0.3465 0.2427; 0.3508 0.0072 0.2427; 0.0115 0.6388 0.2427"}}, "run_times": ["a crystal's r²SCAN+rVV10 relaxation in VASP, with steps from PET-MAD (10 atoms): 409 s on 8 vCPUs (AMD EPYC).", "a search of the faces with the learned potential PET-MAD, 4 runs (40 atoms): 109 to 226 s each on 16 vCPUs (AMD EPYC, Intel Xeon).", "a film's r²SCAN+rVV10 relaxation in VASP, with steps from PET-MAD (40 atoms): 428 s on 16 vCPUs (AMD EPYC).", "relaxations with the learned potential PET-MAD (40 atoms): 29 s on 8 vCPUs (AMD EPYC).", "a film's single points in VASP, in r²SCAN+rVV10, r²SCAN, PBEsol and the LDA, with Bader's charges by critic2 (40 atoms): 370 s on 16 vCPUs (AMD EPYC).", "a film's one-shot HSE06 single point in VASP, after one in r²SCAN+rVV10 (40 atoms): 547 s on 16 vCPUs (AMD EPYC).", "a crystal's single points in VASP, in r²SCAN+rVV10, r²SCAN, PBEsol and the LDA, with Bader's charges by critic2, 2 runs (10 atoms): 139 to 185 s each on 8 vCPUs (AMD EPYC).", "a crystal's one-shot HSE06 single point in VASP, after one in r²SCAN+rVV10 (10 atoms): 135 s on 16 vCPUs (AMD EPYC).", "a crystal's one-shot HSE06 single point in VASP, after one in r²SCAN+rVV10 (10 atoms): 212 s on 8 vCPUs (AMD EPYC)."]}